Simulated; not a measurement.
{"material": "amorphous SiO₂/largely crystalline HfO₂ with an oxide layer of 50% Al and 50% Ta", "family": "dipole layers between amorphous silica and largely crystalline hafnia", "design": {"dopant": "Ta", "codopant": "Al", "share": 50}, "added_cations_1e14_per_cm2": {"Al": 3.63, "Ta": 3.63}, "method": "Learned potentials made this structure. NEP89 quenched the two films, and PET-MAD relaxed them, and then, with every mass set to 25 u, melted the middle of the stack at 5000 K, held it at 3200 K for 4.5 ps, cooled it to 1400 K in 9 ps and then to 100 K, and relaxed it. r²SCAN at 500 eV (PAW, Γ point, dipole correction) then relaxed it for up to 12 steps, towards 0.12 eV/Å. Atoms tagged 0 stayed where the potentials put them, and those tagged 2 moved as one body. The undoped stacks' and crystalline oxides' values were calculated beforehand in the DFT code, with the same PAW files. A threshold shift is the vacuum step of a blank, which is the same stack with a layer of HfO₂, less this stack's.", "check_against_measurements": "This method missed its check: for six elements, differences between mean shifts were 0.32 V off, where 0.25 was allowed and predicting no change gives 0.44. That supports a large change's direction, and not its size. The other quantities are unchecked. Measured with Al alone, in other stacks: +40 mV for each 10¹⁴/cm² (Suarez-Segovia et al., IEEE Electron Device Letters), and +0.12 V for 0.56 nm of its oxide (Zheng et al., IEEE Transactions on Electron Devices, 2022).", "limits": "There is no silicon channel, gate metal or fixed charge, and the layer was put at the interface by hand. The potentials have no explicit long-range electrostatics. PET-MAD's energies favour large dipoles more than r²SCAN's do, so it probably exaggerates differences between layers. The slab's free faces can set its gap. The melt's height is fixed by an assumed volume for each oxide, which the added thickness mostly repeats.", "note": "This is one small glass. Its step scatters from glass to glass by 0.6 to 1.2 V, depending on the layer, so only the mean of many is a prediction. A state's shares are as the DFT code divides it among the atoms, and another division would give other shares.", "zero_of_the_shifts": "The blank only adds HfO₂ to HfO₂, which should shift nothing, yet its vacuum step lies 0.26 ± 0.05 V from that of the stack with no layer, for an unknown cause. So the zero of these shifts is unsure by about that much, and those from the blank were mostly more negative than the measured ones.", "threshold_shift_of_all_cells_V": {"mean": 0.101, "standard_error": 0.066, "cells": 125, "mean_from_the_stack_with_no_layer": 0.368}, "r2SCAN": {"vacuum_step_hafnia_less_silica_eV": -1.389, "slab_gap_eV": 4.133, "highest_filled_state_shares": {"O": 0.96, "Si": 0.02, "Hf": 0.02, "Al": 0.0, "Ta": 0.0}, "lowest_empty_state_shares": {"O": 0.35, "Si": 0.0, "Hf": 0.23, "Al": 0.0, "Ta": 0.42}, "threshold_shift_V": 0.094, "largest_force_left_eV_per_angstrom": 0.036, "dopants": {"Al": {"effective_coordination_number": 4.42, "oxygen_bond_angstrom": 1.811, "share_of_its_oxygens_on_Si": 0.41, "share_of_its_oxygens_on_Hf": 0.47}, "Ta": {"effective_coordination_number": 4.46, "oxygen_bond_angstrom": 1.911, "share_of_its_oxygens_on_Si": 0.28, "share_of_its_oxygens_on_Hf": 0.44}}, "Si_O_Si_bridges": 40, "oxygens_on_one_Si": 16, "O_O_bonds": 0}, "structure_from_the_learned_potentials": {"cell_angstrom": [10.5, 10.5, 29.0], "elements": "O O Si O O O O Si O O O Si O O O Si O Si Si O O O O O O O Si O Si Si O O O Si O O Si O Si O Si O O O O Si O O Si O Si O O O O Si O O Si O O Si Si O O Si Si O Si Si O O O O Hf O O O O O O O O O Hf Hf O Hf Hf O O Hf O Hf O O O Hf O Hf Hf O O O O O O Hf Hf O O O Hf Hf O O Hf O Hf O O Hf O O O Hf O O O O Hf Hf O Hf O O O Hf O O O O Hf Hf Al O O Ta O O O O Al Ta O O O O O Ta O O O Ta O O Al Al", "tags": "100010011000011001001011001001101010111110011001111100111000010011110011221211122212221211122112112121212221221112121211222212211112221121112121111111111111111111111111", "positions_angstrom": [[6.384, 9.602, 9.69], [10.329, 9.98, 5.426], [3.38, 1.358, 6.129], [6.757, 5.049, 8.323], [0.629, 8.983, 9.86], [6.169, 8.656, 5.626], [4.841, 9.188, 7.808], [3.465, 8.609, 11.811], [4.025, 0.936, 14.713], [3.032, 5.545, 5.201], [8.821, 7.913, 5.502], [7.364, 7.682, 6.169], [7.902, 3.769, 6.354], [7.908, 7.618, 10.302], [3.932, 9.805, 12.789], [0.332, 0.782, 6.244], [10.494, 8.426, 7.534], [3.828, 2.3, 9.232], [10.331, 9.633, 8.624], [9.469, 2.91, 8.35], [9.291, 4.145, 10.695], [4.723, 3.605, 8.95], [4.669, 5.665, 10.189], [4.467, 0.894, 9.817], [10.488, 4.592, 6.646], [1.016, 7.548, 5.235], [10.278, 3.371, 9.695], [3.54, 8.05, 5.863], [9.413, 3.357, 6.79], [5.608, 1.231, 14.94], [0.2, 2.86, 13.162], [0.295, 0.471, 7.848], [0.481, 2.187, 10.561], [10.304, 8.426, 5.904], [1.61, 6.471, 10.695], [1.853, 0.997, 5.809], [0.835, 7.899, 11.058], [3.154, 4.868, 12.771], [2.984, 0.342, 13.627], [8.025, 3.502, 13.03], [0.727, 1.722, 12.141], [9.912, 2.078, 5.922], [6.963, 6.157, 5.866], [6.686, 4.067, 10.771], [0.861, 4.482, 9.106], [3.625, 4.202, 5.967], [1.872, 6.428, 7.366], [1.852, 8.681, 12.014], [7.606, 8.698, 9.151], [3.89, 8.9, 10.266], [5.782, 4.63, 9.561], [10.373, 0.372, 12.417], [3.558, 1.579, 7.736], [3.666, 2.724, 5.278], [4.827, 7.761, 14.449], [4.831, 9.839, 9.345], [3.872, 7.097, 12.203], [4.324, 0.111, 5.662], [2.386, 6.914, 5.883], [5.187, 4.408, 6.334], [7.48, 7.823, 7.769], [8.357, 7.409, 11.844], [4.714, 9.126, 6.207], [2.556, 3.998, 7.19], [9.968, 7.622, 11.868], [8.019, 4.355, 11.659], [4.405, 4.459, 16.441], [2.288, 1.374, 12.566], [6.7, 4.818, 6.712], [1.29, 4.928, 7.602], [7.995, 5.876, 12.188], [8.781, 9.801, 9.006], [6.403, 5.709, 23.735], [1.153, 8.463, 21.974], [2.742, 3.281, 18.357], [1.145, 5.735, 21.783], [6.013, 4.11, 16.798], [2.647, 7.21, 19.459], [6.718, 1.938, 19.622], [4.657, 8.465, 21.962], [4.656, 0.49, 21.777], [6.404, 0.459, 23.73], [1.703, 10.134, 14.448], [2.901, 5.71, 23.729], [9.906, 9.583, 22.272], [8.152, 1.746, 23.367], [3.316, 3.281, 16.434], [8.152, 6.995, 23.364], [1.166, 0.677, 19.662], [4.723, 2.733, 18.63], [2.86, 1.802, 19.868], [4.653, 1.748, 23.361], [4.652, 3.214, 21.972], [4.79, 1.024, 19.703], [6.189, 4.634, 19.949], [9.903, 8.148, 23.799], [9.26, 1.067, 14.841], [6.54, 8.532, 18.466], [6.401, 8.15, 23.786], [4.588, 6.047, 19.613], [4.653, 7.0, 23.356], [4.612, 10.141, 18.247], [6.401, 2.9, 23.796], [6.525, 9.875, 20.054], [1.149, 3.211, 21.971], [9.9, 5.706, 23.735], [8.159, 8.46, 21.974], [7.898, 0.334, 16.261], [9.898, 4.33, 22.264], [9.9, 2.898, 23.792], [9.897, 4.555, 20.143], [2.853, 8.784, 16.548], [8.109, 5.837, 19.638], [2.9, 4.331, 22.264], [8.702, 3.704, 15.493], [2.906, 8.15, 23.786], [1.15, 5.809, 19.7], [9.906, 0.458, 23.743], [9.894, 3.194, 18.432], [4.723, 7.641, 18.232], [2.901, 2.899, 23.791], [2.906, 9.582, 22.26], [8.159, 0.484, 21.786], [4.654, 5.735, 21.779], [8.172, 7.273, 18.188], [1.151, 1.746, 23.363], [2.908, 0.458, 23.728], [6.891, 8.875, 16.368], [10.046, 7.048, 19.817], [7.142, 6.412, 14.888], [8.29, 0.698, 19.627], [6.403, 4.331, 22.266], [8.15, 3.207, 21.972], [1.15, 6.997, 23.363], [8.335, 9.79, 18.083], [10.079, 8.977, 15.071], [8.15, 5.734, 21.782], [9.924, 8.45, 18.445], [6.591, 10.475, 14.46], [9.902, 9.796, 20.123], [1.149, 0.488, 21.782], [2.924, 9.821, 20.148], [6.41, 9.583, 22.261], [6.954, 4.356, 14.956], [10.396, 10.385, 14.075], [1.219, 9.61, 18.324], [8.692, 1.662, 17.714], [1.338, 8.243, 15.559], [1.103, 2.007, 18.068], [1.015, 4.553, 18.163], [6.408, 7.079, 19.927], [8.087, 4.229, 18.389], [6.409, 3.415, 18.549], [3.162, 8.86, 18.427], [6.205, 1.281, 16.502], [2.9, 4.634, 20.13], [9.924, 1.893, 19.991], [0.522, 7.428, 17.05], [5.95, 2.702, 14.376], [3.013, 5.165, 11.018], [4.572, 5.254, 15.052], [2.101, 6.943, 14.523], [7.577, 8.326, 12.918], [6.571, 8.166, 14.59], [3.974, 5.183, 17.864], [2.939, 3.26, 10.345], [9.272, 2.75, 14.131], [3.703, 6.354, 13.891]]}, "structure_after_r2SCAN": {"cell_angstrom": [10.5, 10.5, 29.0], "elements": "O O Si O O O O Si O O O Si O O O Si O Si Si O O O O O O O Si O Si Si O O O Si O O Si O Si O Si O O O O Si O O Si O Si O O O O Si O O Si O O Si Si O O Si Si O Si Si O O O O Hf O O O O O O O O O Hf Hf O Hf Hf O O Hf O Hf O O O Hf O Hf Hf O O O O O O Hf Hf O O O Hf Hf O O Hf O Hf O O Hf O O O Hf O O O O Hf Hf O Hf O O O Hf O O O O Hf Hf Al O O Ta O O O O Al Ta O O O O O Ta O O O Ta O O Al Al", "tags": "100010011000011001001011001001101010111110011001111100111000010011110011221211122212221211122112112121212221221112121211222212211112221121112121111111111111111111111111", "positions_angstrom": [[6.376, 9.546, 9.713], [10.329, 9.98, 5.426], [3.38, 1.358, 6.129], [6.757, 5.049, 8.323], [0.626, 8.991, 9.861], [6.169, 8.656, 5.626], [4.841, 9.188, 7.808], [3.462, 8.592, 11.747], [4.122, 0.981, 14.564], [3.032, 5.545, 5.201], [8.821, 7.913, 5.502], [7.364, 7.682, 6.169], [7.902, 3.769, 6.354], [7.971, 7.578, 10.238], [3.974, 9.772, 12.714], [0.332, 0.782, 6.244], [10.494, 8.426, 7.534], [3.84, 2.289, 9.227], [10.331, 9.633, 8.624], [9.469, 2.91, 8.35], [9.348, 4.195, 10.66], [4.723, 3.605, 8.95], [4.744, 5.649, 10.217], [4.512, 0.894, 9.8], [10.488, 4.592, 6.646], [1.016, 7.548, 5.235], [10.301, 3.373, 9.668], [3.54, 8.05, 5.863], [9.413, 3.357, 6.79], [5.701, 1.294, 14.787], [0.346, 2.873, 13.088], [0.295, 0.471, 7.848], [0.498, 2.173, 10.497], [10.304, 8.426, 5.904], [1.658, 6.482, 10.595], [1.853, 0.997, 5.809], [0.859, 7.869, 11.014], [3.13, 4.861, 12.706], [3.062, 0.355, 13.524], [8.154, 3.494, 12.968], [0.811, 1.718, 12.058], [9.912, 2.078, 5.922], [6.963, 6.157, 5.866], [6.728, 3.982, 10.736], [0.888, 4.479, 9.103], [3.625, 4.202, 5.967], [1.872, 6.428, 7.366], [1.856, 8.646, 11.999], [7.614, 8.692, 9.14], [3.838, 8.905, 10.202], [5.808, 4.599, 9.559], [10.444, 0.381, 12.347], [3.558, 1.579, 7.736], [3.666, 2.724, 5.278], [4.892, 7.758, 14.314], [4.838, 9.831, 9.336], [3.893, 7.081, 12.106], [4.324, 0.111, 5.662], [2.386, 6.914, 5.883], [5.187, 4.408, 6.334], [7.48, 7.823, 7.769], [8.395, 7.366, 11.775], [4.714, 9.126, 6.207], [2.556, 3.998, 7.19], [10.009, 7.51, 11.821], [8.057, 4.335, 11.598], [4.502, 4.458, 16.247], [2.376, 1.353, 12.43], [6.7, 4.818, 6.712], [1.29, 4.928, 7.602], [7.947, 5.854, 12.133], [8.775, 9.811, 8.988], [6.482, 5.729, 23.51], [1.232, 8.483, 21.75], [2.818, 3.283, 18.138], [1.224, 5.755, 21.559], [6.108, 4.137, 16.639], [2.732, 7.221, 19.263], [6.792, 1.951, 19.435], [4.736, 8.485, 21.738], [4.735, 0.509, 21.553], [6.483, 0.479, 23.506], [1.781, 10.177, 14.363], [2.98, 5.73, 23.504], [9.985, 9.603, 22.048], [8.231, 1.766, 23.143], [3.421, 3.274, 16.221], [8.231, 7.014, 23.14], [1.236, 0.696, 19.429], [4.802, 2.739, 18.431], [2.934, 1.806, 19.643], [4.732, 1.767, 23.137], [4.731, 3.233, 21.748], [4.868, 1.027, 19.487], [6.261, 4.645, 19.739], [9.982, 8.167, 23.575], [9.378, 1.124, 14.747], [6.599, 8.546, 18.284], [6.48, 8.17, 23.562], [4.661, 6.051, 19.403], [4.732, 7.02, 23.132], [4.706, 10.124, 18.05], [6.48, 2.92, 23.572], [6.601, 9.895, 19.855], [1.228, 3.23, 21.747], [9.979, 5.726, 23.51], [8.238, 8.48, 21.75], [7.972, 0.364, 16.093], [9.978, 4.349, 22.04], [9.979, 2.918, 23.568], [9.992, 4.575, 19.914], [2.966, 8.783, 16.345], [8.19, 5.859, 19.422], [2.979, 4.351, 22.04], [8.847, 3.763, 15.411], [2.986, 8.169, 23.561], [1.222, 5.825, 19.465], [9.986, 0.477, 23.519], [9.974, 3.219, 18.201], [4.801, 7.634, 18.031], [2.98, 2.919, 23.567], [2.985, 9.602, 22.036], [8.238, 0.504, 21.562], [4.733, 5.754, 21.555], [8.245, 7.287, 17.974], [1.23, 1.766, 23.139], [2.987, 0.478, 23.504], [6.919, 8.922, 16.21], [10.118, 7.071, 19.61], [7.231, 6.452, 14.805], [8.371, 0.723, 19.425], [6.482, 4.351, 22.042], [8.229, 3.226, 21.748], [1.229, 7.016, 23.139], [8.398, 9.806, 17.892], [10.138, 9.02, 15.003], [8.23, 5.754, 21.558], [9.983, 8.464, 18.241], [6.693, 10.547, 14.299], [9.984, 9.812, 19.898], [1.228, 0.508, 21.558], [2.99, 9.833, 19.925], [6.489, 9.602, 22.037], [7.097, 4.396, 14.834], [10.487, 10.42, 14.007], [1.293, 9.629, 18.088], [8.757, 1.679, 17.525], [1.411, 8.24, 15.437], [1.175, 2.013, 17.838], [1.098, 4.562, 17.932], [6.487, 7.087, 19.724], [8.159, 4.235, 18.208], [6.485, 3.418, 18.364], [3.242, 8.853, 18.225], [6.287, 1.325, 16.354], [2.966, 4.647, 19.904], [10.004, 1.916, 19.77], [0.643, 7.388, 16.931], [6.031, 2.774, 14.244], [3.038, 5.16, 10.956], [4.671, 5.268, 14.876], [2.152, 6.932, 14.407], [7.646, 8.344, 12.809], [6.625, 8.182, 14.462], [4.038, 5.189, 17.653], [2.938, 3.235, 10.32], [9.424, 2.798, 14.057], [3.751, 6.354, 13.777]]}, "run_times": ["melt and quench of 2 cells with the learned potential PET-MAD, 64 runs (168 atoms): 2,241 to 5,120 s each on 4 vCPUs (AMD EPYC, Intel Xeon).", "r²SCAN relaxation, 128 runs (168 atoms): 85 to 1,260 s each on 16 vCPUs (AMD EPYC, Intel Xeon).", "HSE06 single point, 3 runs (168 atoms): 426 to 1,190 s each on 16 vCPUs (AMD EPYC, Intel Xeon)."]}